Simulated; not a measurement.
{"formula": "TbCoSi", "space_group": "Pnma", "property": "magnetic ordering temperature, exchange couplings and magnons", "method": {"name": "r²SCAN linear response, with a classical Monte Carlo", "program": "Our DFT code and UppASD 6.0.2"}, "notes": ["The spins are turned slightly, with all the electrons free to relax, and the energy is mapped on E = −Σ J e·e over pairs of unit vectors, so a positive J favours parallel spins.", "The Curie–Weiss temperature is much rougher than an ordering temperature, and can have the wrong sign where couplings compete.", "A coupling's neighbours are the number of such pairs that an atom of its first site has, on average.", "The remaining notes are on the crystal's structure and ground state.", "A real form can lie above another if it is made at high pressure or temperature. DFT can also misrank two forms, as r²SCAN puts rutile above anatase, and hcp Co above bcc.", "Tb is calculated as trivalent, with its 4f electrons held in the core, so their moment and levels are left out. Its PAW file is pslibrary's, regenerated with an added f projector that was set by agreement with VASP.", "r²SCAN puts the magnetic metals Cr, Fe and Co too low in energy beside many of their compounds, so one that has been made can seem unstable, most of all where that element is among its competing phases.", "r²SCAN can give a metal moments that are too large, or that the real one lacks, and can choose the wrong order."], "caution": "Some of these results are doubtful; see the notes after them.", "values": {"neel_temperature_without_4f_moments_K": 256, "mean_field_temperature_without_4f_moments_K": 339, "curie_weiss_temperature_without_4f_moments_K": -304, "model_keeps_the_order": true, "magnon_bandwidth_meV": 355, "fastest_magnon_speed_km_per_s": 100, "slowest_magnon_speed_km_per_s": 40, "mean_spins_with_what_they_induce_μB": {"Co": 0.8}, "chief_couplings": [{"pair": "Co–Co", "distance_Å": 3.09, "neighbours": 2, "spins": "parallel", "J_meV": 14.6}, {"pair": "Co–Co", "distance_Å": 4.24, "neighbours": 6, "spins": "67% opposed", "J_meV": -11.5}, {"pair": "Co–Co", "distance_Å": 4.26, "neighbours": 2, "spins": "opposed", "J_meV": -4.8}, {"pair": "Co–Co", "distance_Å": 5.47, "neighbours": 2, "spins": "parallel", "J_meV": -1.7}, {"pair": "Co–Co", "distance_Å": 6.01, "neighbours": 4, "spins": "opposed", "J_meV": -2.4}, {"pair": "Co–Co", "distance_Å": 6.83, "neighbours": 4, "spins": "opposed", "J_meV": -1.9}]}, "structure": {"cell": {"a": 7, "b": 4.243, "c": 6.739}, "sites": [["Tb", "4c", 0.0252, 0.25, 0.1864], ["Co", "4c", 0.3537, 0.25, 0.9304], ["Si", "4c", 0.1911, 0.25, 0.6087]], "relaxed_in": "r²SCAN", "starting_structure": "a calculated one from the Materials Project"}, "ground_state": {"method": "r²SCAN", "program": "our DFT code", "energy_above_hull_meV_per_atom": 50, "magnetic_order_without_4f_moments": "antiferromagnetic"}, "notes_on_the_results": {"notes": ["The state that began with all its spins parallel has moments of quite other sizes, and lies 35 meV per spin above this order in r²SCAN, which is far less than in the model. So its spins don't follow the model, and none of these values can be relied on.", "In this calculation it is a metal. The 4f spins of Tb are left out, since those electrons are held in the core. So these results are for the other spins alone. In the real crystal the 4f spins couple to those, which can change the order, its temperature and its magnons, most where the other spins' own couplings are weak.", "All of one atom's couplings add up to: Co +87.7 meV. In such a sum each counts as positive where it favours this order. The model fades them out between 12 and 24 Å, and each sum is of the faded ones, though the chief couplings are given whole. In the model, parallel spins lie 83 meV per spin above this order, with the structure held.", "In the model this order is stable against every small turn, so no spiral, canting or other order lies lower.", "Moments this small change their size as they turn, which the model leaves out, so the temperatures may be wrong by a factor of two or more. Couplings that oppose this order cancel 33% of those that favour it. The Monte Carlo's figure is sensitive to errors in that share.", "The magnons are from linear spin-wave theory without anisotropy. The higher magnons would be broadened by the electrons' spin flips. The model holds these small moments at a fixed size, so its magnons may be far off.", "The response is on a k-mesh of 500 points, with a smearing of 0.1 eV.", "A metal's distant couplings converge slowly. In our test on 142 metals of up to 16 atoms, by the force theorem, a k-mesh 1.5 times as fine, with the couplings faded out by 36 Å, changed the mean-field temperature by a median 1%. It changed those stiffnesses and magnon speeds that we would give as values by a median 3%, and one in ten by over 14%, and it reversed the order's stability against small turns in 9 of the metals.", "The remaining notes are on the crystal's structure and ground state.", "The crystal lies 50 meV per atom above another structure of this formula, one from the Materials Project in space group P4/nmm."]}, "run_times": {"this_property": ["Our DFT code, r²SCAN single point (12 atoms, 72 k-points, spin-polarised, light settings): 17 s on 4 vCPUs (AMD EPYC).", "Our DFT code, r²SCAN single point with exchange couplings (12 atoms, 500 k-points, spin-polarised): 12 min on 16 vCPUs (Intel Xeon).", "UppASD, classical Heisenberg Monte Carlo temperature scan with the model's ground state and spin waves (4 spins and 2,316 couplings per cell, supercells of some thousands of spins): 5.1 min on 4 vCPUs (AMD EPYC).", "Together these used 3.5 vCPU-hours."]}}